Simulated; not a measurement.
{"material": "amorphous SiO₂/largely crystalline HfO₂ with an oxide layer of 50% B and 50% Sr", "family": "dipole layers between amorphous silica and largely crystalline hafnia", "design": {"dopant": "B", "codopant": "Sr", "share": 50}, "added_cations_1e14_per_cm2": {"B": 3.63, "Sr": 3.63}, "method": "Learned potentials made this structure. NEP89 quenched the two films, and PET-MAD relaxed them, and then, with every mass set to 25 u, melted the middle of the stack at 5000 K, held it at 3200 K for 4.5 ps, cooled it to 1400 K in 9 ps and then to 100 K, and relaxed it. r²SCAN at 500 eV (PAW, Γ point, dipole correction) then relaxed it for up to 12 steps, towards 0.12 eV/Å. Atoms tagged 0 stayed where the potentials put them, and those tagged 2 moved as one body. The undoped stacks' and crystalline oxides' values were calculated beforehand in the DFT code, with the same PAW files. A threshold shift is the vacuum step of a blank, which is the same stack with a layer of HfO₂, less this stack's.", "check_against_measurements": "This method missed its check: for six elements, differences between mean shifts were 0.32 V off, where 0.25 was allowed and predicting no change gives 0.44. That supports a large change's direction, and not its size. The other quantities are unchecked. No measured shift was compared for B. Measured with Sr alone, in other stacks: the most negative of five caps of unknown dose (Kirsch et al., Applied Physics Letters, 2008), whose shifts were 0.25 to 0.6 V in size (Sivasubramani et al., VLSI Symposium 2007).", "limits": "There is no silicon channel, gate metal or fixed charge, and the layer was put at the interface by hand. The potentials have no explicit long-range electrostatics. PET-MAD's energies favour large dipoles more than r²SCAN's do, so it probably exaggerates differences between layers. The slab's free faces can set its gap. The melt's height is fixed by an assumed volume for each oxide, which the added thickness mostly repeats.", "note": "This is one small glass. Its step scatters from glass to glass by 0.6 to 1.2 V, depending on the layer, so only the mean of many is a prediction. A state's shares are as the DFT code divides it among the atoms, and another division would give other shares.", "zero_of_the_shifts": "The blank only adds HfO₂ to HfO₂, which should shift nothing, yet its vacuum step lies 0.26 ± 0.05 V from that of the stack with no layer, for an unknown cause. So the zero of these shifts is unsure by about that much, and those from the blank were mostly more negative than the measured ones.", "threshold_shift_of_all_cells_V": {"mean": -0.779, "standard_error": 0.09, "cells": 127, "mean_from_the_stack_with_no_layer": -0.516}, "r2SCAN": {"vacuum_step_hafnia_less_silica_eV": -0.924, "slab_gap_eV": 3.536, "highest_filled_state_shares": {"O": 0.93, "Si": 0.04, "Hf": 0.01, "Sr": 0.02, "B": 0.0}, "lowest_empty_state_shares": {"O": 0.39, "Si": 0.0, "Hf": 0.6, "Sr": 0.0, "B": 0.0}, "threshold_shift_V": -0.664, "largest_force_left_eV_per_angstrom": 1.637, "dopants": {"B": {"effective_coordination_number": 2.97, "oxygen_bond_angstrom": 1.381, "share_of_its_oxygens_on_Si": 0.33, "share_of_its_oxygens_on_Hf": 0.67}, "Sr": {"effective_coordination_number": 4.86, "oxygen_bond_angstrom": 2.525, "share_of_its_oxygens_on_Si": 0.53, "share_of_its_oxygens_on_Hf": 0.58}}, "Si_O_Si_bridges": 41, "oxygens_on_one_Si": 13, "O_O_bonds": 0}, "structure_from_the_learned_potentials": {"cell_angstrom": [10.5, 10.5, 29.0], "elements": "O Si O O Si O O O O O O O Si Si O O Si Si O O Si O O O O O O Si Si O Si Si O Si Si Si O Si O O O Si Si O O O O O Si Si O O Si Si O O O O O O Si O O O O Si O O O O Si O O O O Hf O O Hf O O O O O O O Hf O O O O O O Hf O O O O Hf O O O Hf Hf O O Hf Hf O O O O O O O O Hf O Hf O Hf Hf O Hf O Hf O Hf O Hf Hf O Hf O O Hf O Hf Hf O O Hf O Hf Sr B O Sr O O B O O O O O O B Sr O Sr B", "tags": "111010100010011100000100100111111011000101011111000100100001010010110010122222112211112221212122112212111122211111121222122221212111212122211211111111111111111111", "positions_angstrom": [[2.892, 4.129, 10.594], [8.03, 1.711, 13.109], [9.109, 2.346, 11.944], [10.174, 3.996, 5.292], [4.442, 9.205, 12.154], [6.128, 1.006, 5.77], [5.386, 1.75, 10.03], [4.032, 7.667, 8.393], [0.287, 7.834, 7.608], [8.171, 8.088, 7.957], [4.568, 10.048, 13.56], [9.475, 1.37, 5.683], [5.433, 10.312, 6.664], [2.716, 3.462, 9.159], [9.926, 8.642, 9.909], [5.762, 3.758, 11.854], [9.619, 8.668, 8.357], [2.504, 10.096, 6.926], [2.319, 4.42, 5.67], [2.261, 8.677, 6.123], [0.765, 8.012, 6.063], [6.997, 7.131, 10.028], [1.303, 0.606, 6.553], [10.314, 9.224, 5.452], [8.484, 8.246, 12.024], [5.412, 8.695, 6.346], [7.575, 3.194, 5.594], [2.076, 7.406, 11.84], [3.922, 0.188, 14.915], [4.04, 1.839, 12.238], [7.023, 7.742, 11.543], [5.512, 2.181, 11.577], [10.024, 3.975, 9.914], [4.936, 7.294, 7.089], [2.194, 4.339, 12.066], [9.677, 3.824, 11.541], [6.409, 2.52, 7.896], [6.594, 1.3, 8.957], [6.242, 6.45, 7.536], [1.796, 2.269, 8.937], [8.523, 5.543, 8.516], [9.946, 8.834, 11.566], [10.264, 0.127, 6.337], [7.989, 1.129, 9.603], [0.56, 7.787, 12.178], [2.734, 9.735, 15.488], [2.256, 5.893, 12.396], [1.246, 8.394, 16.789], [9.132, 2.937, 6.0], [0.816, 5.0, 5.924], [6.099, 10.469, 8.147], [2.292, 7.604, 10.233], [6.217, 2.586, 6.271], [9.75, 4.507, 8.389], [3.316, 8.116, 12.612], [9.269, 3.171, 7.604], [0.504, 5.069, 7.522], [4.152, 6.164, 6.212], [0.719, 6.55, 5.36], [3.916, 9.57, 10.627], [3.755, 4.588, 6.443], [0.69, 3.81, 12.128], [2.544, 9.824, 8.518], [3.454, 4.271, 8.007], [8.354, 0.62, 14.208], [7.463, 6.754, 8.529], [7.67, 3.115, 13.88], [10.34, 10.31, 11.853], [3.888, 0.28, 6.523], [4.923, 3.544, 5.944], [3.241, 8.67, 9.441], [9.679, 10.195, 7.8], [5.391, 7.156, 16.075], [2.769, 2.466, 21.688], [0.044, 2.457, 21.883], [4.174, 7.707, 22.178], [2.802, 0.709, 23.639], [8.053, 0.709, 23.64], [10.4, 4.341, 18.262], [6.068, 9.428, 17.943], [0.037, 5.954, 21.887], [8.047, 4.208, 23.654], [0.955, 1.586, 19.198], [6.399, 5.876, 18.044], [3.261, 1.626, 14.491], [4.917, 4.74, 16.149], [9.42, 4.204, 22.179], [2.797, 4.206, 23.649], [0.363, 0.702, 23.698], [0.308, 4.091, 16.381], [2.761, 5.952, 21.691], [6.354, 2.523, 17.788], [8.011, 5.952, 21.693], [7.791, 5.93, 19.583], [8.02, 2.468, 21.693], [0.044, 9.452, 21.879], [3.801, 2.509, 17.977], [3.933, 7.764, 19.96], [1.511, 2.457, 23.271], [8.05, 7.705, 23.644], [1.451, 4.155, 19.603], [5.609, 7.712, 23.708], [5.201, 7.547, 18.144], [6.955, 4.828, 13.005], [9.043, 2.78, 18.035], [6.623, 4.15, 19.742], [4.173, 4.208, 22.178], [6.762, 2.46, 23.275], [5.29, 9.457, 21.886], [5.99, 8.958, 11.792], [9.343, 0.638, 19.922], [9.136, 5.987, 18.055], [9.158, 7.728, 20.043], [3.954, 4.207, 20.016], [6.733, 0.727, 19.544], [0.359, 7.705, 23.703], [5.15, 4.23, 18.219], [5.613, 0.708, 23.701], [9.425, 7.703, 22.175], [5.606, 4.208, 23.707], [7.721, 9.352, 19.4], [4.179, 0.71, 22.174], [2.798, 7.705, 23.646], [6.757, 5.957, 23.278], [5.294, 2.461, 21.886], [7.8, 2.523, 19.505], [5.287, 5.96, 21.892], [2.549, 9.292, 19.63], [2.768, 9.456, 21.69], [2.472, 5.957, 19.566], [10.402, 7.774, 18.3], [8.764, 8.953, 17.745], [1.51, 9.452, 23.271], [1.138, 6.054, 18.005], [8.02, 9.455, 21.691], [2.653, 2.528, 19.608], [0.356, 4.204, 23.705], [9.43, 0.704, 22.173], [6.76, 9.457, 23.273], [3.77, 0.615, 19.839], [1.375, 7.667, 19.846], [1.506, 5.952, 23.275], [0.618, 9.816, 18.988], [5.21, 0.858, 18.075], [10.26, 1.125, 9.933], [0.1, 0.542, 19.325], [6.421, 6.635, 12.509], [8.267, 3.693, 16.007], [6.662, 1.312, 12.301], [2.942, 3.63, 13.325], [3.428, 2.331, 13.348], [3.787, 5.948, 18.077], [5.075, 0.44, 16.03], [6.616, 7.68, 19.704], [9.152, 4.273, 20.1], [3.325, 9.154, 17.727], [6.801, 5.513, 14.96], [2.385, 9.085, 16.645], [7.227, 9.464, 15.454], [8.72, 4.982, 12.065], [2.333, 5.273, 15.893], [5.698, 5.83, 15.74]]}, "structure_after_r2SCAN": {"cell_angstrom": [10.5, 10.5, 29.0], "elements": "O Si O O Si O O O O O O O Si Si O O Si Si O O Si O O O O O O Si Si O Si Si O Si Si Si O Si O O O Si Si O O O O O Si Si O O Si Si O O O O O O Si O O O O Si O O O O Si O O O O Hf O O Hf O O O O O O O Hf O O O O O O Hf O O O O Hf O O O Hf Hf O O Hf Hf O O O O O O O O Hf O Hf O Hf Hf O Hf O Hf O Hf O Hf Hf O Hf O O Hf O Hf Hf O O Hf O Hf Sr B O Sr O O B O O O O O O B Sr O Sr B", "tags": "111010100010011100000100100111111011000101011111000100100001010010110010122222112211112221212122112212111122211111121222122221212111212122211211111111111111111111", "positions_angstrom": [[3.129, 4.309, 10.59], [8.276, 1.739, 13.056], [9.368, 2.44, 11.939], [10.174, 3.996, 5.292], [4.486, 9.318, 12.103], [6.128, 1.006, 5.77], [5.492, 1.73, 10.092], [4.032, 7.667, 8.393], [0.287, 7.834, 7.608], [8.171, 8.088, 7.957], [4.55, 10.428, 13.262], [9.475, 1.37, 5.683], [5.433, 10.312, 6.664], [2.856, 3.494, 9.249], [9.913, 8.599, 9.913], [6.548, 3.768, 11.641], [9.619, 8.668, 8.357], [2.504, 10.096, 6.926], [2.319, 4.42, 5.67], [2.261, 8.677, 6.123], [0.765, 8.012, 6.063], [6.983, 7.128, 10.022], [1.303, 0.606, 6.553], [10.314, 9.224, 5.452], [8.455, 8.055, 12.064], [5.412, 8.695, 6.346], [7.575, 3.194, 5.594], [2.073, 7.584, 11.871], [4.487, 0.565, 14.768], [4.448, 2.345, 12.246], [6.956, 7.581, 11.59], [5.916, 2.314, 11.529], [10.174, 3.984, 9.868], [4.936, 7.294, 7.089], [2.434, 4.511, 12.056], [10.006, 3.864, 11.501], [6.409, 2.52, 7.896], [6.594, 1.3, 8.957], [6.242, 6.45, 7.536], [1.899, 2.323, 9.143], [8.523, 5.543, 8.516], [9.811, 8.824, 11.548], [10.264, 0.127, 6.337], [8.02, 1.157, 9.554], [0.581, 8.028, 12.236], [3.229, 10.325, 15.502], [2.228, 6.054, 12.367], [2.239, 8.241, 16.147], [9.132, 2.937, 6.0], [0.816, 5.0, 5.924], [6.099, 10.469, 8.147], [2.288, 7.719, 10.266], [6.217, 2.586, 6.271], [9.75, 4.507, 8.389], [3.318, 8.296, 12.638], [9.269, 3.171, 7.604], [0.504, 5.069, 7.522], [4.152, 6.164, 6.212], [0.719, 6.55, 5.36], [4.056, 9.58, 10.54], [3.755, 4.588, 6.443], [1.028, 3.754, 12.064], [2.544, 9.824, 8.518], [3.454, 4.271, 8.007], [8.803, 0.76, 14.145], [7.463, 6.754, 8.529], [7.926, 3.094, 13.933], [9.908, 10.351, 11.822], [3.888, 0.28, 6.523], [4.923, 3.544, 5.944], [3.278, 8.693, 9.422], [9.679, 10.195, 7.8], [6.289, 7.443, 15.694], [3.847, 2.576, 21.181], [1.121, 2.567, 21.375], [5.251, 7.817, 21.671], [3.879, 0.819, 23.132], [9.131, 0.819, 23.132], [11.386, 4.47, 17.724], [7.068, 9.549, 17.494], [1.115, 6.064, 21.38], [9.125, 4.318, 23.146], [2.341, 1.15, 19.211], [7.343, 6.085, 17.607], [4.026, 2.147, 14.608], [6.002, 4.995, 15.604], [10.498, 4.314, 21.671], [3.875, 4.316, 23.141], [1.44, 0.812, 23.19], [1.352, 4.166, 15.871], [3.839, 6.062, 21.184], [7.48, 2.636, 17.27], [9.088, 6.062, 21.185], [8.784, 6.068, 19.084], [9.098, 2.578, 21.185], [1.122, 9.562, 21.372], [4.904, 2.63, 17.47], [4.915, 7.904, 19.508], [2.589, 2.567, 22.763], [9.128, 7.815, 23.136], [2.489, 4.097, 18.954], [6.687, 7.822, 23.201], [6.13, 7.717, 17.777], [7.51, 4.885, 13.08], [10.25, 2.72, 17.615], [7.678, 4.264, 19.19], [5.251, 4.318, 21.67], [7.84, 2.57, 22.768], [6.368, 9.567, 21.379], [6.007, 8.839, 11.928], [10.461, 0.635, 19.452], [10.109, 6.102, 17.555], [10.197, 7.844, 19.539], [5.005, 4.305, 19.514], [7.87, 0.855, 19.059], [1.437, 7.815, 23.196], [6.222, 4.35, 17.637], [6.691, 0.818, 23.193], [10.503, 7.813, 21.668], [6.684, 4.318, 23.2], [8.741, 9.44, 18.925], [5.257, 0.82, 21.667], [3.876, 7.815, 23.138], [7.835, 6.067, 22.771], [6.372, 2.571, 21.378], [8.852, 2.681, 18.995], [6.364, 6.07, 21.384], [3.481, 9.476, 19.148], [3.846, 9.566, 21.182], [3.485, 6.03, 19.09], [11.375, 7.814, 17.777], [9.701, 8.973, 17.224], [2.588, 9.562, 22.763], [2.116, 6.121, 17.588], [9.098, 9.565, 21.184], [3.787, 2.602, 19.117], [1.434, 4.314, 23.197], [10.508, 0.814, 21.666], [7.838, 9.567, 22.765], [4.988, 0.717, 19.33], [2.397, 7.788, 19.335], [2.584, 6.062, 22.767], [1.56, 9.8, 18.237], [6.305, 0.997, 17.606], [10.276, 1.131, 9.885], [1.202, 0.424, 18.924], [6.387, 6.386, 12.465], [9.916, 2.847, 15.303], [6.936, 1.284, 12.285], [3.288, 4.026, 13.353], [3.963, 2.803, 13.421], [4.766, 6.039, 17.604], [5.84, 0.484, 15.643], [7.622, 7.825, 19.292], [10.194, 4.388, 19.58], [4.201, 9.064, 17.273], [8.032, 6.007, 14.781], [3.194, 9.179, 16.259], [8.134, 9.107, 15.153], [9.204, 5.098, 12.072], [3.296, 5.692, 15.465], [6.786, 6.151, 15.401]]}, "run_times": ["melt and quench of 2 cells with the learned potential PET-MAD, 64 runs (162 atoms): 2,868 to 6,389 s each on 4 vCPUs (AMD EPYC).", "r²SCAN relaxation, 128 runs (162 atoms): 114 to 1,656 s each on 16 vCPUs (AMD EPYC, Intel Xeon).", "HSE06 single point, 4 runs (162 atoms): 556 to 766 s each on 16 vCPUs (AMD EPYC, Intel Xeon)."]}